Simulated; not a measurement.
{"formula": "HgCd2SeS2", "space_group": "Cmc2_1", "property": "piezoelectric response", "method": {"name": "r²SCAN+rVV10, from the Berry phases and stresses of strained cells, the Born charges and the vibrations at Γ, at 0 K, with the response to a field in r²SCAN", "program": "dft", "known_error": "In our tests of r²SCAN on three crystals like wurtzite, d₃₃ was 2 to 20% from the measured one, and a soft crystal's coefficients, or those whose electrons' and atoms' parts largely cancel, can be much further off."}, "notes": ["The coefficients are the independent ones of one domain, in Voigt's notation, with x along a and y in the plane of a and b. e is for a held strain, and d for a free crystal.", "The values leave out spin–orbit coupling.", "The remaining notes are on the crystal's structure and ground state.", "Without spin–orbit coupling, a narrow gap in r²SCAN+rVV10 of a compound of Sb, Te, Hg or Tl can be too wide as well as too narrow."], "structure": {"cell": {"a": 12.623, "b": 7.278, "c": 6.87}, "sites": [["Hg", "4a", 0, 0.1774, 0], ["Cd", "8b", 0.1722, 0.3383, 0.4831], ["Se", "4a", 0, 0.1718, 0.6115], ["S", "8b", 0.1696, 0.3363, 0.114]], "relaxed_in": "r²SCAN+rVV10", "starting_structure": "a calculated one from the Alexandria database"}, "values": {"largest_longitudinal_e_C_per_m2": 0.43, "largest_longitudinal_d_pC_per_N": 9.6, "largest_shear_d_pC_per_N": 20.0, "size_of_hydrostatic_d_pC_per_N": 0.5, "largest_longitudinal_g_mV_m_per_N": 78.0, "largest_thickness_coupling_k2_percent": 1.7, "largest_shear_thickness_coupling_k2_percent": 4.6, "largest_clamped_film_e31f_C_per_m2": 0.47, "largest_harvesting_figure_GPa": 2.0, "e_C_per_m2": {"e15": 0.24, "e24": 0.23, "e31": 0.26, "e32": 0.21, "e33": -0.43}, "d_pC_per_N": {"d15": 20.0, "d24": 19.0, "d31": 5.9, "d32": 4.2, "d33": -9.6}, "elastic_constants_GPa": {"C11": 79.9, "C12": 52.5, "C13": 45.0, "C22": 79.5, "C23": 45.0, "C33": 91.6, "C44": 12.3, "C55": 12.0, "C66": 13.4}}, "ground_state": {"method": "r²SCAN+rVV10", "program": "dft", "energy_above_hull_meV_per_atom": 29, "magnetic_order": "none"}, "notes_on_the_results": {"notes": ["The longitudinal e is largest in size along c, at −0.43 C/m². Of that, +0.80 comes from the electrons with the atoms held, and −1.23 from the atoms' shifts, to which the vibration at 150 cm⁻¹ (77% Se, 11% Hg and 11% Cd, by kinetic energy) gives −0.65.", "A plate's most nearly longitudinal thickness vibration has a coupling k² of up to 1.7%, with the plate's normal along c. Along it, the static permittivity with the cell held is 13.3, and the stiffness against stretching is 92 GPa. A shear thickness vibration's k² is up to 4.6%, with the normal along a. Its motion is along (x, y, z) = (0.00, 0.00, 1.00), with an e of 0.24 C/m² in size and a stiffness at zero field of 12.0 GPa. The static permittivity along that normal is 11.2.", "In a film that its substrate holds in the plane, the transverse coefficient e₃₁,f, which is the charge on its faces for a stretch in the plane, is up to 0.47 C/m² in size, with the film's normal along c. With that normal, e₃₁,f is +0.47 C/m² for a stretch along (x, y, z) = (1.00, 0.00, 0.00), against +0.42 for one across that. Of the +0.47, −0.78 comes from the electrons with the atoms held, and +1.25 from the atoms' shifts. The harvesting figure e₃₁,f²/ε is up to 2.0 GPa, with the normal along (x, y, z) = (0.91, 0.00, 0.41), where e₃₁,f is 0.46 C/m² in size and the film's relative permittivity is 11.7.", "In size, the largest longitudinal d is 9.6 pC/N, along c. The largest voltage coefficient g of a plate with electrodes on its faces, which is d over the free crystal's permittivity, both along its normal, is 78.0 mV m/N, along (x, y, z) = (0.88, 0.00, 0.48). The largest shear coefficient of any cut is 20.0 pC/N in size, with the field along a, and the shear in a plane that contains the field. The hydrostatic coefficient, which is the polarisation that an equal pressure on all sides gives, is 0.5 pC/N in size. For a field along the polar axis, in whichever sense gives the larger result, the least of the three principal strain coefficients is −5.9 pC/N."]}, "run_times": {"this_property": ["r²SCAN+rVV10 finite-difference Γ-point phonons with their ground state (12 atoms, 72 k-points): 3.8 min on 16 vCPUs (AMD EPYC).", "r²SCAN DFPT permittivity and Born charges with their ground state (12 atoms, 72 k-points, further k-points of its own for the field's response): 69 s on 16 vCPUs (AMD EPYC).", "r²SCAN+rVV10 single point with Berry-phase polarisation, 7 runs (12 atoms, 7×7×7 k-mesh): 91 s to 2.5 min each on 16 vCPUs (AMD EPYC), summing to 14 min.", "Together these used 5.1 vCPU-hours."]}}